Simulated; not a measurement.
{"formula": "TaMo6", "space_group": "C2/m", "property": "relaxed structure and formation energy", "method": {"name": "r²SCAN", "program": "dft", "known_error": "On alloys and other crystals with few anions or none in our tests, it missed measured formation enthalpies by 0.05 eV per atom and volumes by 1.5% on average. Its competing phases and elements may have used any of our builds. Put on one zero, their energies agreed within 0.13 meV per atom in nine of ten, but about one magnetic run in fifty ended in another state."}, "notes": ["A learned potential took the relaxation's first steps, and DFT finished it. No distortion of lower symmetry was looked for, except any that an order of spins or orbitals brings, so the crystal may be unstable against one.", "The values with spin–orbit coupling rest on a further run, with no atom moved. All the others leave it out.", "The hull is built from a list of measured and predicted phases of these elements, in the same method. Most of those were relaxed by a learned potential and then loosely by DFT, which in a few left the potential's cell as it was.", "In our tests the cohesive energies of 22 transition metals missed by 0.4 eV per atom on average, and a compound carries its elements' errors in proportion.", "The states at the Fermi level are averaged over about 0.1 eV.", "A label such as Mo1 counts that element's sites, in the structure's order.", "The formation energy is relative to bcc Ta and bcc Mo."], "values": {"formation_energy_eV_per_atom": -0.076, "energy_above_hull_meV_per_atom": 6, "cohesive_energy_eV_per_atom": 6.04, "band_gap_eV": 0.0, "states_at_fermi_level_per_eV_per_atom": 0.47, "unenhanced_sommerfeld_coefficient_mJ_per_K2_per_mol_of_atoms": 1.11, "density_g_per_cm3": 11.27, "volume_Å3_per_atom": 15.93, "magnetic_order": "none", "formation_energy_with_spin_orbit_eV_per_atom": -0.078, "band_gap_with_spin_orbit_eV": 0.0, "states_at_fermi_level_with_spin_orbit_per_eV_per_atom": 0.47, "dimensions_of_bonding": 3, "is_polar": false, "nearest_neighbours_Å": {"Mo–Mo": 2.72, "Ta–Mo": 2.76}, "neighbours": {"Ta": "14 Mo (8 at 2.76 to 2.77 and 6 at 3.15 to 3.16 Å)", "Mo1": "12 Mo (7 at 2.72 to 2.76 and 5 at 3.15 to 3.19 Å) and 2 Ta at 2.77 and 3.15 Å", "Mo2": "11 Mo (7 at 2.73 to 2.76 and 4 at 3.15 to 3.19 Å) and 3 Ta (1 at 2.76 and 2 at 3.16 Å)", "Mo3": "12 Mo (6 at 2.72 to 2.74 and 6 at 3.15 to 3.21 Å) and 2 Ta at 2.76 Å"}, "lowest_mixture_of_other_formulas": [{"formula": "Ta3Mo17", "space_group": "C2/m", "share_of_atoms": 0.918, "formation_energy_eV_per_atom": -0.086, "structure_is_from": "our own calculations"}, {"formula": "TaMo15", "space_group": "Pm-3m", "share_of_atoms": 0.082, "formation_energy_eV_per_atom": -0.037, "structure_is_by_analogy": true}], "energy_above_that_mixture_meV_per_atom": 6}, "structure": {"cell": {"a": 9.51, "b": 4.483, "c": 5.255, "beta": 95.65}, "sites": [["Ta", "2a", 0, 0, 0], ["Mo", "4i", 0.1434, 0, 0.5671], ["Mo", "4i", 0.2873, 0, 0.1422], ["Mo", "4i", 0.4281, 0, 0.7108]], "relaxed_in": "r²SCAN", "before_relaxation": {"source": "a calculated one from the Alexandria database", "space_group": "C2/m", "cell": {"a": 9.557, "b": 4.506, "c": 5.272, "beta": 95.47}, "sites": [["Ta", "2a", 0, 0, 0], ["Mo", "4i", 0.1434, 0, 0.5673], ["Mo", "4i", 0.2871, 0, 0.1424], ["Mo", "4i", 0.4284, 0, 0.7112]]}}, "notes_on_the_results": {"notes": ["Another structure of this formula, one from Alexandria in space group I4/mmm, lies 6 meV per atom below the crystal. That structure has a formation energy of −0.082 eV per atom and 15.9 Å³ per atom, and is listed with 7 atoms in its primitive cell. On its own mesh of k-points, that structure's gap is zero in r²SCAN.", "No lower state came from starting with parallel spins."]}, "run_times": {"relaxation_and_ground_state": ["The learned potential PET-MAD, first guess at the structure, which DFT may not use (7 atoms): 8 s on 4 vCPUs (AMD EPYC).", "r²SCAN single point, 4 runs (7 atoms): from 18 s (300 k-points, light settings) to 31 s (300 k-points, spin-polarised, light settings) on 4 vCPUs (Intel Xeon), summing to 92 s.", "r²SCAN single point (7 atoms, 864 k-points): 15 s on 16 vCPUs (Intel Xeon).", "r²SCAN relaxation, 2 runs (7 atoms): 9 s (360 k-points, 6 steps) and 21 s (864 k-points, 4 steps) on 16 vCPUs (Intel Xeon).", "r²SCAN single point with band energies (7 atoms, 384 k-points, bands at 578 k-points): 10 s on 16 vCPUs (Intel Xeon).", "r²SCAN single point with density of states (7 atoms, 162 k-points, 1,296-point k-mesh for the density of states): 9 s on 16 vCPUs (Intel Xeon).", "r²SCAN+SOC single point with density of states (7 atoms, 162 k-points, 1,296-point k-mesh for the density of states): 23 s on 16 vCPUs (Intel Xeon).", "Together these used 30 vCPU-minutes."]}}